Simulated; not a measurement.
{"material": "amorphous SiO₂/largely crystalline HfO₂ with an oxide layer of Mg", "family": "dipole layers between amorphous silica and largely crystalline hafnia", "design": {"dopant": "Mg", "codopant": null, "share": 50}, "added_cations_1e14_per_cm2": {"Mg": 7.26}, "method": "Learned potentials made this structure. NEP89 quenched the two films, and PET-MAD relaxed them, and then, with every mass set to 25 u, melted the middle of the stack at 5000 K, held it at 3200 K for 4.5 ps, cooled it to 1400 K in 9 ps and then to 100 K, and relaxed it. r²SCAN at 500 eV (PAW, Γ point, dipole correction) then relaxed it for up to 12 steps, towards 0.12 eV/Å. Atoms tagged 0 stayed where the potentials put them, and those tagged 2 moved as one body. A threshold shift is the vacuum step of a blank, which is the same stack with a layer of HfO₂, less this stack's.", "check_against_measurements": "This method missed its check: for six elements, differences between mean shifts were 0.32 V off, where 0.25 was allowed and predicting no change gives 0.44. That supports a large change's direction, and not its size. The other quantities are unchecked.", "limits": "There is no silicon channel, gate metal or fixed charge, and the layer was put at the interface by hand. The potentials have no explicit long-range electrostatics. PET-MAD's energies favour large dipoles more than r²SCAN's do, so it probably exaggerates differences between layers. The slab's free faces can set its gap.", "note": "This is one small glass. Its step scatters by about 0.8 V from glass to glass, so only the mean of many is a prediction. A state's shares are as the DFT code divides it among the atoms, and another division would give other shares.", "caution": "Some of these results are doubtful; see the notes after them.", "zero_of_the_shifts": "The blank only adds HfO₂ to HfO₂, which should shift nothing, yet its vacuum step lies 0.26 ± 0.05 V from that of the stack with no layer, for an unknown cause. So the zero of these shifts is unsure by about that much, and those from the blank were mostly more negative than the measured ones.", "threshold_shift_of_all_cells_V": {"mean": -0.404, "standard_error": 0.085, "cells": 128, "mean_from_the_stack_with_no_layer": -0.139}, "r2SCAN": {"vacuum_step_hafnia_less_silica_eV": -2.29, "slab_gap_eV": 3.503, "highest_filled_state_shares": {"Si": 0.03, "O": 0.94, "Hf": 0.0, "Mg": 0.02}, "lowest_empty_state_shares": {"Si": 0.0, "O": 0.4, "Hf": 0.6, "Mg": 0.0}, "threshold_shift_V": 1.328, "largest_force_left_eV_per_angstrom": 0.068, "dopants": {"Mg": {"effective_coordination_number": 4.26, "oxygen_bond_angstrom": 2.029, "share_of_its_oxygens_on_Si": 0.32, "share_of_its_oxygens_on_Hf": 0.68}}, "Si_O_Si_bridges": 41, "oxygens_on_one_Si": 14, "O_O_bonds": 0}, "structure_from_the_learned_potentials": {"cell_angstrom": [10.5, 10.5, 28.0], "elements": "Si O Si O O Si Si O Si O O O O Si O Si O O O O Si O Si O O Si Si Si O O O O Si O O Si O O O Si O O O Si O Si O O O O O O O Si Si O O O O O O O Si Si Si O Si O O Si O O Hf Hf Hf Hf Hf O O O Hf Hf O Hf Hf O O O O O O Hf O O O O O O Hf Hf O Hf O O O O O O Hf O O O Hf O Hf O Hf Hf O O O O O Hf O Hf O O O O O Hf Hf O Hf Hf O O O O O O O O Mg O Mg Mg Mg O O Mg O O O O O Mg Mg Mg", "tags": "1111001010010000000001011110000101010010101000101011001100011111111100112221222221112211211212121111121211121212221211212212121212211221211121221111111111111111", "positions_angstrom": [[7.919, 5.17, 8.852], [5.607, 1.221, 14.418], [10.458, 9.246, 15.778], [4.029, 7.637, 18.76], [0.617, 8.298, 5.71], [5.634, 7.336, 8.391], [4.664, 2.343, 15.169], [6.863, 6.361, 8.841], [9.708, 0.734, 13.694], [8.092, 10.269, 7.787], [0.619, 5.64, 5.846], [4.939, 7.945, 9.697], [3.835, 1.949, 5.22], [0.667, 4.243, 6.676], [4.625, 6.351, 7.565], [8.202, 0.136, 6.192], [4.425, 3.103, 7.462], [7.179, 9.641, 5.38], [0.771, 4.534, 8.275], [8.822, 2.155, 8.421], [4.677, 1.736, 8.3], [5.731, 4.514, 11.794], [8.435, 2.931, 7.054], [1.392, 6.438, 13.085], [4.68, 3.548, 14.067], [2.199, 6.131, 11.737], [3.136, 0.932, 10.833], [1.352, 7.004, 6.306], [7.817, 1.752, 6.069], [5.42, 7.312, 5.219], [9.778, 3.491, 6.354], [10.228, 9.308, 10.133], [3.579, 0.453, 5.863], [9.369, 5.983, 8.821], [2.006, 3.444, 6.244], [3.613, 8.485, 10.428], [9.753, 10.49, 5.712], [1.272, 7.04, 7.94], [3.214, 7.393, 11.535], [5.799, 8.831, 5.785], [5.323, 9.045, 13.937], [2.869, 7.014, 5.758], [1.696, 0.596, 10.127], [7.788, 0.97, 8.835], [6.238, 1.427, 8.624], [0.658, 9.84, 6.208], [0.151, 7.724, 15.451], [2.009, 0.063, 5.654], [2.333, 8.726, 9.497], [0.725, 9.852, 7.817], [8.05, 0.41, 10.298], [9.153, 9.535, 16.732], [3.978, 0.544, 7.441], [3.627, 3.347, 6.066], [9.035, 9.893, 11.106], [3.976, 9.936, 11.095], [5.976, 8.555, 7.378], [4.214, 4.76, 5.467], [7.401, 4.099, 7.577], [8.165, 8.8, 11.828], [4.913, 6.088, 13.694], [3.949, 1.809, 9.738], [4.575, 4.688, 12.889], [0.509, 5.966, 8.951], [7.39, 4.406, 11.855], [3.255, 1.438, 12.319], [1.089, 9.771, 9.387], [7.794, 3.012, 12.459], [4.566, 9.791, 5.302], [4.319, 6.324, 5.962], [9.826, 0.333, 12.17], [1.202, 5.998, 10.431], [6.785, 4.403, 21.249], [9.373, 2.65, 22.348], [4.122, 9.652, 22.341], [10.243, 6.076, 18.612], [9.375, 9.65, 22.345], [8.226, 0.904, 22.773], [5.376, 6.151, 20.765], [2.654, 6.152, 20.96], [1.539, 4.403, 21.252], [2.384, 4.233, 17.494], [5.49, 2.765, 16.549], [2.393, 0.949, 17.225], [9.372, 6.149, 22.347], [5.416, 4.406, 22.724], [3.19, 7.532, 15.725], [9.265, 4.332, 18.796], [0.166, 7.905, 22.714], [9.248, 7.909, 18.714], [3.59, 9.95, 17.687], [1.539, 7.904, 21.244], [7.386, 7.618, 14.92], [8.224, 4.403, 22.776], [0.178, 10.227, 14.561], [0.165, 4.398, 22.722], [8.694, 6.085, 17.047], [1.206, 0.853, 19.024], [2.588, 8.114, 17.6], [5.237, 2.78, 18.579], [1.26, 8.068, 19.134], [6.788, 7.898, 21.246], [1.4, 6.186, 17.349], [2.652, 2.655, 20.964], [6.246, 1.051, 18.932], [1.215, 4.341, 19.151], [5.957, 6.653, 16.806], [0.127, 2.645, 20.766], [10.161, 2.521, 18.73], [7.906, 6.149, 20.954], [6.572, 9.641, 16.886], [5.373, 2.661, 20.765], [6.789, 0.903, 21.246], [2.652, 9.654, 20.953], [5.381, 6.209, 18.681], [5.415, 0.904, 22.713], [9.879, 3.204, 15.522], [7.729, 7.885, 17.191], [8.226, 7.896, 22.773], [8.77, 2.384, 17.151], [7.901, 2.655, 20.959], [2.975, 7.907, 22.771], [9.129, 0.72, 19.006], [4.122, 2.654, 22.35], [1.106, 9.681, 16.939], [1.536, 0.903, 21.246], [6.665, 7.863, 19.032], [2.975, 0.901, 22.772], [10.336, 2.192, 13.969], [0.124, 9.654, 20.76], [5.416, 7.903, 22.717], [5.143, 7.415, 15.044], [1.486, 6.199, 15.022], [2.975, 4.406, 22.781], [4.124, 6.154, 22.35], [10.31, 9.647, 18.745], [5.375, 9.649, 20.757], [3.308, 2.376, 18.229], [0.881, 2.675, 17.006], [6.537, 4.369, 18.946], [0.131, 6.148, 20.767], [7.982, 3.903, 15.302], [0.166, 0.898, 22.72], [7.898, 9.65, 20.964], [5.357, 9.59, 18.648], [2.598, 4.658, 15.595], [7.735, 0.7, 17.589], [6.729, 10.054, 14.915], [7.221, 2.428, 14.103], [3.158, 4.844, 12.095], [3.258, 1.651, 15.566], [7.354, 7.525, 12.843], [7.89, 5.685, 12.782], [10.352, 5.044, 15.079], [4.079, 4.733, 18.354], [7.859, 4.455, 10.285], [8.236, 0.702, 14.396], [7.83, 4.263, 17.351], [4.465, 0.122, 13.064], [8.479, 5.777, 14.766]]}, "structure_after_r2SCAN": {"cell_angstrom": [10.5, 10.5, 28.0], "elements": "Si O Si O O Si Si O Si O O O O Si O Si O O O O Si O Si O O Si Si Si O O O O Si O O Si O O O Si O O O Si O Si O O O O O O O Si Si O O O O O O O Si Si Si O Si O O Si O O Hf Hf Hf Hf Hf O O O Hf Hf O Hf Hf O O O O O O Hf O O O O O O Hf Hf O Hf O O O O O O Hf O O O Hf O Hf O Hf Hf O O O O O Hf O Hf O O O O O Hf Hf O Hf Hf O O O O O O O O Mg O Mg Mg Mg O O Mg O O O O O Mg Mg Mg", "tags": "1111001010010000000001011110000101010010101000101011001100011111111100112221222221112211211212121111121211121212221211212212121212211221211121221111111111111111", "positions_angstrom": [[7.904, 5.163, 8.83], [5.338, 1.163, 14.412], [10.11, 9.194, 15.663], [3.593, 7.589, 18.645], [0.617, 8.298, 5.71], [5.634, 7.336, 8.391], [4.374, 2.308, 15.1], [6.863, 6.361, 8.841], [9.478, 0.746, 13.596], [8.092, 10.269, 7.787], [0.619, 5.64, 5.846], [4.932, 7.959, 9.702], [3.835, 1.949, 5.22], [0.667, 4.243, 6.676], [4.625, 6.351, 7.565], [8.202, 0.136, 6.192], [4.425, 3.103, 7.462], [7.179, 9.641, 5.38], [0.771, 4.534, 8.275], [8.822, 2.155, 8.421], [4.677, 1.736, 8.3], [5.604, 4.455, 11.728], [8.435, 2.931, 7.054], [1.284, 6.444, 13.009], [4.499, 3.485, 13.972], [2.12, 6.134, 11.677], [3.063, 0.948, 10.793], [1.352, 7.004, 6.306], [7.817, 1.752, 6.069], [5.42, 7.312, 5.219], [9.778, 3.491, 6.354], [10.211, 9.254, 10.123], [3.579, 0.453, 5.863], [9.344, 5.973, 8.776], [2.006, 3.444, 6.244], [3.583, 8.481, 10.415], [9.753, 10.49, 5.712], [1.272, 7.04, 7.94], [3.175, 7.37, 11.507], [5.799, 8.831, 5.785], [5.019, 9.018, 13.871], [2.869, 7.014, 5.758], [1.639, 0.598, 10.083], [7.788, 0.97, 8.835], [6.238, 1.427, 8.624], [0.658, 9.84, 6.208], [-0.157, 7.687, 15.297], [2.009, 0.063, 5.654], [2.316, 8.72, 9.476], [0.725, 9.852, 7.817], [8.005, 0.353, 10.277], [8.786, 9.452, 16.59], [3.978, 0.544, 7.441], [3.627, 3.347, 6.066], [8.998, 9.836, 11.066], [3.888, 9.939, 11.102], [5.976, 8.555, 7.378], [4.214, 4.76, 5.467], [7.401, 4.099, 7.577], [8.142, 8.752, 11.825], [4.722, 6.023, 13.618], [3.936, 1.8, 9.736], [4.422, 4.63, 12.794], [0.476, 5.971, 8.914], [7.27, 4.396, 11.801], [3.103, 1.468, 12.279], [1.062, 9.75, 9.376], [7.688, 3.009, 12.415], [4.566, 9.791, 5.302], [4.319, 6.324, 5.962], [9.753, 0.328, 12.102], [1.121, 6.029, 10.401], [6.309, 4.385, 21.128], [8.897, 2.632, 22.227], [3.646, 9.634, 22.22], [9.832, 6.045, 18.483], [8.899, 9.632, 22.224], [7.75, 0.886, 22.652], [4.9, 6.133, 20.644], [2.178, 6.134, 20.84], [1.063, 4.385, 21.131], [1.981, 4.2, 17.392], [5.15, 2.763, 16.494], [1.998, 0.916, 17.084], [8.896, 6.131, 22.226], [4.94, 4.388, 22.603], [2.854, 7.489, 15.63], [8.839, 4.306, 18.655], [-0.31, 7.887, 22.593], [8.818, 7.878, 18.622], [3.188, 9.924, 17.568], [1.063, 7.886, 21.123], [7.066, 7.656, 14.845], [7.748, 4.385, 22.655], [-0.108, 10.228, 14.508], [-0.311, 4.38, 22.601], [8.328, 6.068, 16.903], [0.777, 0.839, 18.891], [2.18, 8.082, 17.476], [4.801, 2.774, 18.495], [0.829, 8.035, 19.012], [6.312, 7.88, 21.125], [1.014, 6.15, 17.23], [2.176, 2.637, 20.843], [5.811, 1.03, 18.85], [0.772, 4.326, 19.033], [5.588, 6.613, 16.696], [-0.349, 2.627, 20.645], [9.741, 2.487, 18.596], [7.43, 6.131, 20.833], [6.215, 9.627, 16.803], [4.897, 2.643, 20.644], [6.313, 0.885, 21.125], [2.176, 9.636, 20.832], [4.957, 6.184, 18.56], [4.939, 0.886, 22.592], [9.5, 3.189, 15.399], [7.337, 7.864, 17.104], [7.75, 7.878, 22.652], [8.37, 2.351, 17.023], [7.425, 2.637, 20.838], [2.499, 7.889, 22.65], [8.702, 0.683, 18.879], [3.646, 2.636, 22.23], [0.721, 9.636, 16.85], [1.06, 0.885, 21.126], [6.224, 7.84, 18.93], [2.499, 0.883, 22.651], [10.122, 2.186, 13.91], [-0.352, 9.636, 20.639], [4.94, 7.885, 22.596], [4.804, 7.383, 14.937], [1.19, 6.151, 14.92], [2.499, 4.388, 22.66], [3.648, 6.136, 22.229], [9.887, 9.616, 18.618], [4.899, 9.631, 20.637], [2.894, 2.33, 18.113], [0.489, 2.657, 16.877], [6.119, 4.359, 18.848], [-0.345, 6.13, 20.646], [7.615, 3.899, 15.18], [-0.31, 0.88, 22.599], [7.422, 9.632, 20.843], [4.945, 9.578, 18.528], [2.322, 4.63, 15.52], [7.284, 0.728, 17.503], [6.5, 9.978, 14.814], [6.877, 2.409, 13.96], [3.018, 4.801, 11.996], [2.954, 1.62, 15.467], [7.151, 7.532, 12.752], [7.692, 5.698, 12.729], [10.049, 5.006, 14.973], [3.657, 4.688, 18.291], [7.808, 4.456, 10.264], [7.972, 0.699, 14.232], [7.401, 4.231, 17.211], [4.182, 0.094, 13.073], [8.177, 5.787, 14.713]]}, "notes_on_the_results": {"known_limit": "The melt's height was fixed by an assumed volume for each oxide, mostly near its crystal's, so the added thickness largely repeats that input, and says little about which volumes suit a glass. Also, the blank's own HfO₂ opens about two Si–O–Si bridges a cell, and leaves about four more oxygens on one Si, so a gain in bridges against the blank needn't mean that a layer makes any. "}, "run_times": ["melt and quench of 2 cells with the learned potential PET-MAD, 64 runs (160 atoms): 1,959 to 4,689 s each on 4 vCPUs (AMD EPYC, Intel Xeon).", "r²SCAN relaxation, 128 runs (160 atoms): 95 to 532 s each on 16 vCPUs (AMD EPYC, Intel Xeon).", "HSE06 single point, 4 runs (160 atoms): 400 to 609 s each on 16 vCPUs (AMD EPYC, Intel Xeon)."]}